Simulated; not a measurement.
{"formula": "C16H18RuS2", "space_group": "P-1", "property": "effective masses", "method": {"name": "r²SCAN+rVV10 without spin–orbit coupling or phonons, as the bare bands' conductivity masses, averaged over each edge's carriers at 300 K", "program": "The DFT code and BoltzTraP2 26.3.1"}, "notes": ["A carrier's mass is the harmonic mean over directions.", "The distance to the next band is the least at one k-point, among the states within 0.1 eV of the edge.", "A density-of-states mass gives the effective density of states at 300 K, and can lie under the conductivity mass where a band isn't parabolic.", "Coordinates of k are in the reciprocal axes of the conventional cell.", "The remaining notes are on the crystal's structure and ground state.", "In a crystal of molecules, the gap in r²SCAN+rVV10 was typically 35 to 45% narrower than by G₀W₀ in our tests."], "values": {"electron_mass_mₑ": 3.5, "electron_masses_by_direction_mₑ": {"at 8° from c": 1.9, "at 16° from the normal to the ac plane": 3.3, "at 3° from the normal to the bc plane": 35}, "electron_density_of_states_mass_mₑ": 3.9, "effective_density_of_conduction_states_at_300_K_per_cm3": 1.9e+20, "conduction_bottom_at": "Γ", "distance_to_the_next_conduction_band_eV": 0.09, "hole_mass_mₑ": 13, "hole_masses_by_direction_mₑ": {"at 16° from a": 7.4, "at 18° from the normal to the ac plane": 13, "at 13° from c": 44}, "hole_density_of_states_mass_mₑ": 7.3, "effective_density_of_valence_states_at_300_K_per_cm3": 5e+20, "valence_top_at": "zone-boundary point k = (0, 0.5, 0.5)", "distance_to_the_next_valence_band_eV": 0.17}, "structure": {"cell": {"a": 8.05, "b": 9.519, "c": 10.113, "alpha": 65.75, "beta": 83.82, "gamma": 76.96}, "sites": [["Ru", "2i", 0.086, 0.3922, 0.3889], ["C", "2i", 0.0188, 0.6815, 0.7608], ["C", "2i", 0.0416, 0.5137, 0.8233], ["C", "2i", 0.0564, 0.8353, 0.2958], ["C", "2i", 0.0766, 0.9639, 0.1665], ["C", "2i", 0.1022, 0.5548, 0.1579], ["C", "2i", 0.1438, 0.2249, 0.2837], ["C", "2i", 0.2014, 0.7184, 0.3545], ["C", "2i", 0.2144, 0.4115, 0.8638], ["C", "2i", 0.2369, 0.9798, 0.1035], ["C", "2i", 0.2659, 0.4578, 0.2028], ["C", "2i", 0.2911, 0.2923, 0.2629], ["C", "2i", 0.3628, 0.737, 0.2934], ["C", "2i", 0.3814, 0.869, 0.1687], ["C", "2i", 0.4275, 0.7871, 0.8392], ["C", "2i", 0.4444, 0.7804, 0.5905], ["C", "2i", 0.4664, 0.1901, 0.3006], ["H", "2i", 0.0347, 0.9476, 0.8838], ["H", "2i", 0.0864, 0.6815, 0.117], ["H", "2i", 0.1281, 0.7363, 0.7408], ["H", "2i", 0.157, 0.0985, 0.3391], ["H", "2i", 0.2258, 0.3574, 0.9817], ["H", "2i", 0.234, 0.3188, 0.8231], ["H", "2i", 0.2483, 0.0806, 0.0035], ["H", "2i", 0.3147, 0.4789, 0.8181], ["H", "2i", 0.3054, 0.8699, 0.8146], ["H", "2i", 0.3197, 0.8593, 0.5642], ["H", "2i", 0.3721, 0.5141, 0.1938], ["H", "2i", 0.4036, 0.6672, 0.8916], ["H", "2i", 0.4244, 0.6596, 0.6322], ["H", "2i", 0.4502, 0.0678, 0.3494], ["H", "2i", 0.4737, 0.6478, 0.3445], ["H", "2i", 0.4805, 0.1996, 0.5097], ["H", "2i", 0.5075, 0.8847, 0.1234], ["H", "2i", 0.4919, 0.8083, 0.9168], ["S", "2i", 0.144, 0.1803, 0.6203], ["S", "2i", 0.1773, 0.5397, 0.5015]], "relaxed_in": "r²SCAN+rVV10", "starting_structure": "a measured one from the Crystallography Open Database"}, "ground_state": {"method": "r²SCAN+rVV10", "program": "dft", "energy_above_hull_meV_per_atom": 157, "magnetic_order": "none"}, "notes_on_the_results": {"notes": ["The remaining notes are on the crystal's structure and ground state.", "Its volume ends 6% smaller than in the measured structure from which it began. The calculation leaves out thermal and zero-point expansion."], "on_the_method": {"known_error": "We have no test on crystals of molecules or on bands as narrow as its electrons' and holes', whose masses depend strongly on the functional, and whose real carriers often hop as small polarons."}}, "run_times": {"this_property": ["r²SCAN+rVV10 single point with band energies, 5 runs (74 atoms, 18 k-points): from 49 s (bands at 320 k-points) to 2.9 min (bands at 298 k-points) on 16 vCPUs, summing to 8.3 min.", "BoltzTraP2, band interpolation and Boltzmann transport (74 atoms, 6 bands, 453 irreducible k-points): 4 s on 4 vCPUs (AMD EPYC).", "Together these used 2.2 vCPU-hours."]}}